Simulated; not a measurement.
{"formula": "Ag2UBr6", "space_group": "R-3", "property": "electric field gradients and quadrupole couplings", "method": {"name": "r²SCAN+U (U = 1 eV on uranium)", "program": "dft", "known_error": "In our tests on 74 crystals, none a known magnet or with a U, 83 quadrupole couplings lay typically 10% from the measured ones, but small ones can be far off, and in four salts with nearly degenerate d orbitals Fe's Mössbauer splittings were mostly 1.6 to 3 times too large."}, "notes": ["The gradients are for atoms at rest. Vzz is the tensor's principal value of largest size. A coupling is the size of eQVzz/h, for the isotope's tabulated quadrupole moment Q (Stone, IAEA, INDC(NDS)-0833, 2021).", "Spin–orbit coupling is left out, which can move the gradients at and beside U. In our tests it moved some heavy elements' by next to nothing, and Bi's in Bi₂Se₃ by over half.", "The gradients are those of the magnetic state, whose order, uneven filling of the orbitals or slight distortion can give a site a gradient or an asymmetry that the structure's symmetry forbids. Where it makes a site's atoms differ, the largest is given. An NQR line leaves out the hyperfine field of that order, which would split it.", "The remaining notes are on the crystal's structure and ground state.", "The ground state's moments on uranium are the spins alone, without the orbital moments that spin–orbit coupling brings. The real moments on uranium, and their order, may be quite different, or they may vanish.", "In our tests on UO₂, CeO₂ and CeF₃, the gap in r²SCAN+U was about 1 to 3 eV too narrow (against the measured gaps in Chen and Kaltsoyannis, J. Phys. Chem. C 126, 11426, 2022; Lukens et al., Chemical Science, 2023; and Itoh et al., Journal of Luminescence, 2009).", "With spin–orbit coupling a gap in r²SCAN+U is usually too narrow, so it needn't be nearer the real one than the gap without.", "r²SCAN+U can choose the wrong magnetic order, or give one to a crystal that really has none."], "caution": "The crystal's structure or ground state is in some doubt; see the notes after the results.", "values": {"sites": {"Ag": {"Vzz_1e21_V_per_m2": 1.15, "asymmetry": 0.0}, "U": {"Vzz_1e21_V_per_m2": null}, "Br": {"Vzz_1e21_V_per_m2": 10.8, "asymmetry": 0.64, "Vzz_axis": "at 25° to its shortest bond (to U)", "isotope": "79Br", "quadrupole_coupling_size_MHz": 80.3, "highest_NQR_line_MHz": 42.9}}}, "structure": {"cell": {"a": 7.057, "c": 19.831}, "sites": [["Ag", "6c", 0, 0, 0.1829], ["U", "3a", 0, 0, 0], ["Br", "18f", 0.0145, 0.3254, 0.0843]], "relaxed_in": "r²SCAN+U (U = 1 eV on uranium)", "starting_structure": "a calculated one from the Alexandria database"}, "ground_state": {"method": "r²SCAN+U", "program": "dft", "energy_above_hull_meV_per_atom": 2, "magnetic_order": "ferromagnetic", "kind_of_order_is_decided_in_this_method": false}, "notes_on_the_results": {"notes": ["In 10²¹ V/m², Vzz comes out as +1.64 (asymmetry 0.00) at U. That isn't given as a value, since the f shell may be partly filled, and this calculation can't be relied on for which of its orbitals are filled.", "By Löwdin's projections, Br's p orbital along the axis of Vzz holds 1.71 electrons, and the two across it 1.82 each on average. These counts move charge from anions to cations, so they compare only between sites with like neighbours, and to about 0.03 electron. In our tests an imbalance of under 0.2 electron followed the gradient poorly.", "The remaining notes are on the crystal's structure and ground state.", "The magnetic order is undecided, since the lowest states are too close to rank with confidence. The spins lie 7.1 Å or more apart and hardly couple, so they would be paramagnetic at all but the lowest temperatures.", "The gap depends on the order: in r²SCAN+U and on the same k-points, another state, with opposed spins and no net moment, has a gap that is 0.05 eV wider.", "The electrons with a U may settle in several states, and this is the lowest that a search found in this cell."]}, "run_times": {"this_property": ["r²SCAN+U single point with electric field gradients (9 atoms, 200 k-points, spin-polarised): 30 s on 16 vCPUs (Intel Xeon).", "r²SCAN+U single point (9 atoms, 200 k-points, spin-polarised): 36 s on 16 vCPUs (Intel Xeon).", "Together these used 18 vCPU-minutes."]}}